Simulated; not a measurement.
{"formula": "Zn2SnO4", "space_group": "Imma", "property": "Seebeck coefficient against doping and temperature", "of": {"carriers": "holes"}, "method": {"name": "Boltzmann equation at a constant relaxation time, on r²SCAN's bands with spin–orbit coupling", "program": "The DFT code and BoltzTraP2 26.3.1"}, "notes": ["BoltzTraP2 interpolated the bands from 181 k-points that symmetry leaves distinct, and misses further points near the edges by about 1 meV.", "Each mass is that of one parabolic band with as many holes and the same conductivity or Seebeck coefficient.", "While one sign of carrier conducts, the coefficient depends on how the relaxation time changes with energy, and not on its length. The second set of values has scattering in proportion to the density of states, which in doped crystals missed measurements by more, nearly always falling short, and sometimes had the wrong sign.", "Doping only moves the Fermi level in the static crystal's bands, which is crude at 10²¹ per cm³. Phonon drag and polarons are left out, and whether the crystal can be so doped or so heated isn't calculated.", "The remaining notes are on the crystal's structure and ground state.", "The gap of an oxide of Zn, Cd, In or tetravalent Sn in r²SCAN is often half the real one."], "caution": "Some of these results are doubtful; see the notes after them.", "structure": {"cell": {"a": 5.996, "b": 6.236, "c": 8.672}, "sites": [["Zn", "4c", 0.25, 0.25, 0.25], ["Zn", "4e", 0, 0.25, 0.641], ["Sn", "4a", 0, 0, 0], ["O", "8h", 0, 0.0168, 0.2348], ["O", "8i", 0.2332, 0.25, 0.0008]], "relaxed_in": "r²SCAN", "starting_structure": "a calculated one from the Materials Project"}, "values": {"net_doping_per_cm3": [1e+18, 1e+19, 1e+20, 1e+21], "seebeck_coefficient_microvolt_per_K": {"300 K": [726, 528, 331, 138], "600 K": [774, 576, 378, 176], "900 K": [798, 601, 402, 201]}, "seebeck_coefficient_with_scattering_by_density_of_states_microvolt_per_K": {"300 K": [693, 495, 304, 150], "600 K": [780, 582, 384, 188], "900 K": [745, 602, 404, 201]}, "seebeck_coefficient_by_axis_microvolt_per_K": {"a": {"300 K": [730, 532, 334, 140], "600 K": [774, 576, 377, 174], "900 K": [792, 593, 394, 191]}, "b": {"300 K": [663, 465, 267, 67], "600 K": [744, 547, 350, 173], "900 K": [883, 693, 498, 332]}, "c": {"300 K": [644, 447, 253, 130], "600 K": [934, 740, 547, 386], "900 K": [1011, 832, 634, 432]}}, "conductivity_over_relaxation_time_1e18_per_ohm_m_s": {"300 K": [0.013, 0.12, 1.2, 12], "600 K": [0.011, 0.11, 1.1, 11], "900 K": [0.0099, 0.099, 0.99, 9.5]}, "conductivity_over_relaxation_time_by_axis_1e18_per_ohm_m_s": {"a": {"300 K": [0.035, 0.35, 3.5, 34], "600 K": [0.032, 0.32, 3.2, 31], "900 K": [0.028, 0.28, 2.8, 27]}, "b": {"300 K": [0.0019, 0.018, 0.18, 1.1], "600 K": [0.001, 0.01, 0.1, 0.8], "900 K": [0.0011, 0.011, 0.1, 1.0]}, "c": {"300 K": [0.00019, 0.0019, 0.017, 0.087], "600 K": [0.0002, 0.002, 0.02, 0.23], "900 K": [0.00049, 0.0049, 0.049, 0.59]}}, "undoped_seebeck_coefficient_microvolt_per_K": {"900 K": -710}, "undoped_seebeck_coefficient_with_scattering_by_density_of_states_microvolt_per_K": {"900 K": -840}, "undoped_seebeck_coefficient_by_axis_microvolt_per_K": {"a": {"900 K": -434}, "b": {"900 K": -878}, "c": {"900 K": -887}}, "undoped_conductivity_over_relaxation_time_1e18_per_ohm_m_s": {"900 K": 0.0007}, "undoped_conductivity_over_relaxation_time_by_axis_1e18_per_ohm_m_s": {"a": {"900 K": 0.00081}, "b": {"900 K": 0.00065}, "c": {"900 K": 0.00065}}, "undoped_carriers_of_each_sign_per_cm3": {"900 K": 6200000000000000.0}, "fermi_level_below_the_valence_band_top_eV": {"300 K": [-0.15, -0.09, -0.03, 0.04], "600 K": [-0.36, -0.24, -0.12, 0.02], "900 K": [-0.58, -0.4, -0.22, -0.02]}, "conductivity_mass_in_electron_masses": {"300 K": [2.3, 2.3, 2.3, 2.4], "600 K": [2.5, 2.5, 2.6, 2.7], "900 K": [2.8, 2.8, 2.9, 3.0]}, "seebeck_mass_in_electron_masses": {"300 K": [6.1, 6.1, 6.0, 5.4], "600 K": [4.4, 4.4, 4.4, 3.9], "900 K": [3.6, 3.6, 3.5, 3.2]}, "highest_power_factor_over_relaxation_time_1e10_W_per_m_K2_s": {"300 K": 24, "600 K": 33, "900 K": 38}, "doping_at_that_power_factor_per_cm3": {"300 K": 7e+20, "600 K": 9e+20, "900 K": 1e+21}, "seebeck_coefficient_at_that_power_factor_microvolt_per_K": {"300 K": 173, "600 K": 186, "900 K": 201}, "gap_of_these_bands_eV": 1.59}, "ground_state": {"method": "r²SCAN", "program": "dft", "energy_above_hull_meV_per_atom": 19, "magnetic_order": "none"}, "notes_on_the_results": {"notes": ["The bands have a gap of 1.59 eV, against a gap of 1.58 eV without spin–orbit coupling.", "Within 0.3 eV of their top, the valence bands have maxima at Γ (one valley).", "At 900 K and light doping, the undoped crystal's own electrons and holes shrink the second set's values, which then hang on the gap.", "The undoped values hang on the gap, and the coefficient above all on the assumption that electrons and holes have the same relaxation time. At 900 K they hold only for a perfect crystal, since a real one's defects can outnumber so few carriers. At 900 K the coefficient can be tens of μV/K off, since the sums count no state over 18 kT from the Fermi level. At 300 and 600 K the gap is too wide for the sums to give them.", "The values without an axis are for grains of all orientations side by side. It can conduct under 5% as well along b and along c as it does at best, so the coefficient there is of little use.", "The highest power factor is sought among the dopings of 10¹⁷ to 10²¹ per cm³ that give the coefficient the carriers' own sign, and leave the Fermi level within 0.5 eV of the gap. At 900 K it is still rising at one of those limits.", "The remaining notes are on the crystal's structure and ground state.", "Learned potentials relaxed some other structures of this formula and put them higher, and DFT didn't calculate them, so one may still be lower."], "on_the_method": {"known_error": "In our only tests with gaps over 1 eV in r²SCAN, on three oxides and TiCoSb, whose gaps reach 2.2 eV, it fell short of all 14 measured coefficients, typically by a third."}}, "run_times": {"this_property": ["r²SCAN+SOC single point with band energies, 3 runs (14 atoms, 4×4×4 k-mesh): from 13 s (bands at 21 k-points) to 27 s (bands at 138 k-points) on 16 vCPUs (AMD EPYC), summing to 60 s.", "BoltzTraP2, band interpolation and Boltzmann transport (14 atoms, 7 bands, 181 irreducible k-points): 6 s on 4 vCPUs (AMD EPYC).", "BoltzTraP2, band interpolation and search for valleys (14 atoms, 7 bands, 181 irreducible k-points): 4 s on 4 vCPUs (AMD EPYC).", "Together these used 17 vCPU-minutes."]}}